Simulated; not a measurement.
{"formula": "LiBF4", "space_group": "P3_121", "property": "Raman spectrum", "method": {"name": "harmonic modes at Γ, from force constants, Born charges and Raman tensors by perturbation theory in r²SCAN, with Placzek's formula for a powder's areas at 532 nm and 300 K, off resonance", "program": "The DFT code, with our own scripts for the modes, their symmetries and their areas", "known_error": "In our tests on 40 insulators, half of 110 measured Raman lines were met within 1.4%, and nine in ten within 7%; the line of largest area was the one that is measured strongest in 8 of 10 crystals (whose spectra we took from memory), and no efficiency was set against a measured one."}, "notes": ["Strongest means of largest area. Widths aren't calculated, and a narrow line may stand taller.", "Only a few kinds of bond are examined in naming a mode's motion, so it may also stretch others.", "Stability away from Γ wasn't calculated.", "The remaining notes are on the crystal's structure and ground state.", "The gap of a halide in r²SCAN is typically 25 to 35% too narrow, by our tests."], "structure": {"cell": {"a": 4.815, "c": 10.917}, "sites": [["Li", "3a", 0.4557, 0, "1/3"], ["B", "3b", 0.45, 0, "5/6"], ["F", "6c", 0.0889, 0.6628, 0.2657], ["F", "6c", 0.1529, 0.7418, 0.7983]], "relaxed_in": "r²SCAN", "starting_structure": "a measured one from the Crystallography Open Database"}, "values": {"lines_allowed_by_symmetry": 25, "strongest_line_cm-1": 788, "strongest_line_percent_of_area": 50, "strongest_line_efficiency_1e-9_per_cm_per_sr": 8.1, "total_efficiency_1e-9_per_cm_per_sr": 16, "lines": [{"frequency_cm-1": 49, "symmetry": "E", "area_percent_of_strongest": null, "kinetic_energy_and_motion": "F 89%; shifts BF₄ groups"}, {"frequency_cm-1": 59, "symmetry": "A1", "area_percent_of_strongest": 2, "kinetic_energy_and_motion": "F 88%; shifts BF₄ groups"}, {"frequency_cm-1": 64, "symmetry": "E", "area_percent_of_strongest": 1, "kinetic_energy_and_motion": "F 90%; turns BF₄ groups"}, {"frequency_cm-1": 84, "symmetry": "E", "area_percent_of_strongest": "<1", "kinetic_energy_and_motion": "F 92%"}, {"frequency_cm-1": 96, "symmetry": "E", "area_percent_of_strongest": "<1", "kinetic_energy_and_motion": "F 97%; turns BF₄ groups"}, {"frequency_cm-1": 145, "symmetry": "A1", "area_percent_of_strongest": 26, "kinetic_energy_and_motion": "F 98%; turns BF₄ groups"}, {"frequency_cm-1": 174, "symmetry": "E", "area_percent_of_strongest": "<1", "kinetic_energy_and_motion": "F 94%; turns BF₄ groups"}, {"frequency_cm-1": 304, "symmetry": "A1", "area_percent_of_strongest": "<1", "kinetic_energy_and_motion": "Li 57%, F 42%"}, {"frequency_cm-1": 327, "symmetry": "E", "area_percent_of_strongest": 9, "kinetic_energy_and_motion": "F 55%, Li 45%"}, {"frequency_cm-1": 341, "symmetry": "E", "area_percent_of_strongest": 11, "kinetic_energy_and_motion": "F 97%; bends BF₄ groups"}, {"frequency_cm-1": 350, "symmetry": "A1", "area_percent_of_strongest": 5, "kinetic_energy_and_motion": "F 98%; bends BF₄ groups"}, {"frequency_cm-1": 382, "symmetry": "E", "area_percent_of_strongest": "<1", "kinetic_energy_and_motion": "Li 66%, F 33%"}, {"frequency_cm-1": 397, "symmetry": "A1", "area_percent_of_strongest": 6, "kinetic_energy_and_motion": "F 71%, Li 28%; bends BF₄ groups"}, {"frequency_cm-1": 416, "symmetry": "E", "area_percent_of_strongest": "<1", "kinetic_energy_and_motion": "F 51%, Li 47%"}, {"frequency_cm-1": 493, "symmetry": "E", "area_percent_of_strongest": 2, "kinetic_energy_and_motion": "Li 72%, F 27%"}, {"frequency_cm-1": 535, "symmetry": "E", "area_percent_of_strongest": 8, "kinetic_energy_and_motion": "F 79%; bends BF₄ groups"}, {"frequency_cm-1": 547, "symmetry": "E", "area_percent_of_strongest": 10, "kinetic_energy_and_motion": "F 82%; bends BF₄ groups"}, {"frequency_cm-1": 550, "symmetry": "A1", "area_percent_of_strongest": 3, "kinetic_energy_and_motion": "F 82%; bends BF₄ groups"}, {"frequency_cm-1": 559, "symmetry": "E", "area_percent_of_strongest": 2, "kinetic_energy_and_motion": "F 77%, Li 17%; bends BF₄ groups"}, {"frequency_cm-1": 788, "symmetry": "A1", "area_percent_of_strongest": 100, "kinetic_energy_and_motion": "F 100%; stretches B–F symmetrically"}, {"frequency_cm-1": 795, "symmetry": "E", "area_percent_of_strongest": "<1", "kinetic_energy_and_motion": "F 97%; stretches B–F symmetrically"}, {"frequency_cm-1": 1036, "symmetry": "A1", "area_percent_of_strongest": 2, "kinetic_energy_and_motion": "B 79%, F 20%; stretches B–F antisymmetrically"}, {"frequency_cm-1": 1046, "symmetry": "E", "area_percent_of_strongest": 2, "kinetic_energy_and_motion": "B 80%, F 20%; stretches B–F antisymmetrically"}, {"frequency_cm-1": 1047, "symmetry": "E", "area_percent_of_strongest": 3, "kinetic_energy_and_motion": "B 80%, F 20%; stretches B–F antisymmetrically"}, {"frequency_cm-1": 1144, "symmetry": "E", "area_percent_of_strongest": 5, "kinetic_energy_and_motion": "B 79%, F 21%; stretches B–F antisymmetrically"}], "optical_modes_by_where_symmetry_allows_them": {"Raman": "8A1", "infrared": "9A2", "Raman and infrared": "17E"}, "mean_electronic_permittivity": 1.68}, "ground_state": {"method": "r²SCAN", "program": "dft", "energy_above_hull_meV_per_atom": 5, "magnetic_order": "none"}, "notes_on_the_results": {"notes": ["Its lines under 50 cm⁻¹ aren't counted among the strongest, in the shares or in the efficiencies. They lie close to the laser's own line, and their areas go nearly as the inverse square of an unsure frequency. As calculated, and in percent of the strongest line above 50 cm⁻¹, the area is 2 at 49 cm⁻¹.", "In the vibration at 788 cm⁻¹, with the largest move of an atom taken as 0.1 Å, the first-order changes of length include +0.10 Å for B–F (1.40 Å long) and −0.08 to −0.07 Å for Li–F (1.85 to 1.87 Å long).", "For the three strongest lines above 50 cm⁻¹, the sites with at least 15% of the kinetic energy are: F1 (50%) and F2 (50%) in the A1 line at 788 cm⁻¹; F1 (49%) and F2 (49%) in the A1 line at 145 cm⁻¹; F1 (53%) and F2 (44%) in the E line at 341 cm⁻¹. An element's sites are numbered in the structure's order.", "Polar modes are given at their transverse frequencies, with only the Raman area that is scattered within about 15 cm⁻¹ of those. Their longitudinal and oblique waves scatter at other frequencies, up to 1162 cm⁻¹, and are left out of the lines, the total and the shares.", "The remaining notes are on the crystal's structure and ground state.", "The crystal lies 5 meV per atom above another structure of this formula, one from our own calculations in space group Cmcm."]}, "run_times": {"this_property": ["r²SCAN DFPT Γ-point phonons, permittivity and Born charges with their ground state (18 atoms, 75 k-points, further k-points of its own for the field's response): 33 s on 16 vCPUs (AMD EPYC).", "r²SCAN DFPT Raman tensors and χ⁽²⁾ with their ground state (18 atoms, 32 k-points, further k-points of its own for the field's response): 17 s on 16 vCPUs (AMD EPYC).", "Together these used 13 vCPU-minutes."]}}